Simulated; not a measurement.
{"material": "amorphous SiO₂/largely crystalline HfO₂ with an oxide layer of Ge, at 3.6×10¹⁴ cations/cm²", "family": "thinner and thicker dipole layers between amorphous silica and largely crystalline hafnia", "design": {"dopant": "Ge", "codopant": null, "share": 50, "cations": 4}, "added_cations_1e14_per_cm2": {"Ge": 3.63}, "method": "Learned potentials made this structure. NEP89 quenched the two films, and PET-MAD relaxed them, and then, with every mass set to 25 u, melted the middle of the stack at 5000 K, held it at 3200 K for 4.5 ps, cooled it to 1400 K in 9 ps and then to 100 K, and relaxed it. r²SCAN at 500 eV (PAW, Γ point, dipole correction) then relaxed it for up to 12 steps, towards 0.12 eV/Å. Atoms tagged 0 stayed where the potentials put them, and those tagged 2 moved as one body. The undoped stacks' and crystalline oxides' values were calculated beforehand in the DFT code, with the same PAW files. A threshold shift is the vacuum step of a blank, which is the same stack with a layer of HfO₂, less this stack's. The blank's layer has as many cations as this one. What HSE06 adds to the blank is taken from a blank with eight. No cell was tested for whether bonds still join the silica to the hafnia.", "check_against_measurements": "At this dose the method failed its check. With La, Al and Y, mean shifts from the blank were 0.165 V off, where predicting no shift gives 0.166, though the three came out in the measured order. From the stack with no layer, which wasn't the check's zero, they were 0.05 V off. The measured values were interpolated or scaled from other doses, and the other elements and quantities are unchecked at this one. No measured shift was compared for Ge.", "limits": "There is no silicon channel, gate metal or fixed charge, and the layer was put at the interface by hand. The potentials have no explicit long-range electrostatics. PET-MAD's energies favour large dipoles more than r²SCAN's do, so it probably exaggerates differences between layers. The slab's free faces can set its gap. The melt's height is fixed by an assumed volume for each oxide, which the added thickness mostly repeats.", "note": "This is one small glass. Its step scatters from glass to glass by 0.6 to 1.2 V, depending on the layer, so only the mean of many is a prediction. A state's shares are as the DFT code divides it among the atoms, and another division would give other shares.", "zero_of_the_shifts": "The blank only adds HfO₂ to HfO₂, which should shift nothing, yet its vacuum step lies 0.21 ± 0.05 V from that of the stack with no layer, for an unknown cause. So the zero of these shifts is unsure by about that much, and those from the blank were mostly more negative than the measured ones.", "threshold_shift_of_all_cells_V": {"mean": 0.013, "standard_error": 0.075, "cells": 125, "mean_from_the_stack_with_no_layer": 0.232}, "r2SCAN": {"vacuum_step_hafnia_less_silica_eV": -2.344, "slab_gap_eV": 3.958, "highest_filled_state_shares": {"Si": 0.0, "O": 0.96, "Hf": 0.02, "Ge": 0.02}, "lowest_empty_state_shares": {"Si": 0.0, "O": 0.4, "Hf": 0.6, "Ge": 0.0}, "threshold_shift_V": 0.652, "largest_force_left_eV_per_angstrom": 0.09, "dopants": {"Ge": {"effective_coordination_number": 4.33, "oxygen_bond_angstrom": 1.794, "share_of_its_oxygens_on_Si": 0.25, "share_of_its_oxygens_on_Hf": 0.81}}, "Si_O_Si_bridges": 44, "oxygens_on_one_Si": 8, "O_O_bonds": 0}, "structure_from_the_learned_potentials": {"cell_angstrom": [10.5, 10.5, 28.0], "elements": "Si Si O O O Si O Si Si O O Si O O Si O O O O O O Si O O Si Si Si Si O O O Si O O O O Si O Si O O O O O Si O O O Si O O Si O Si O O Si O O O Si O Si O O O O O Si O Si O Hf O Hf O O O O O O O O O Hf Hf Hf Hf O O O O O O O Hf Hf Hf O O O O O Hf Hf O O O O Hf O Hf O O O Hf O Hf Hf O Hf O O Hf O O O O Hf Hf Hf O Hf O O O O O Hf O Hf O O O O O O O O O Ge O Ge Ge O Ge", "tags": "110100111011100001001011010000100110001000000011011111000101111100111011111111111121212121222112112221222221222212122122121212212121112121111222111111111111", "positions_angstrom": [[9.164, 6.328, 11.927], [5.737, 7.541, 9.549], [6.332, 1.3, 5.233], [1.886, 4.27, 15.061], [5.314, 8.679, 8.44], [4.929, 1.329, 6.087], [4.033, 2.271, 11.175], [7.596, 4.098, 10.508], [9.326, 2.325, 12.378], [9.841, 3.925, 6.96], [6.028, 3.734, 10.656], [5.612, 4.908, 13.909], [1.54, 3.554, 11.416], [1.359, 10.039, 5.48], [8.41, 9.022, 7.427], [3.289, 8.158, 5.66], [5.456, 6.79, 6.456], [0.17, 5.837, 11.646], [3.045, 9.826, 7.672], [9.927, 9.384, 6.998], [4.533, 6.604, 10.053], [8.284, 3.799, 7.422], [2.028, 1.135, 10.215], [1.108, 9.183, 13.119], [10.483, 0.13, 6.125], [7.414, 0.35, 12.531], [7.74, 1.018, 6.007], [6.879, 6.454, 7.151], [4.402, 2.863, 6.167], [0.426, 1.409, 6.995], [10.366, 1.656, 11.351], [3.821, 6.833, 6.439], [3.861, 0.31, 5.396], [6.88, 4.502, 14.921], [8.918, 5.546, 18.416], [8.003, 7.577, 6.822], [0.567, 2.962, 7.386], [3.082, 6.84, 7.917], [1.002, 2.36, 10.45], [7.867, 2.301, 6.994], [8.279, 9.181, 9.019], [9.19, 0.723, 5.254], [6.716, 6.516, 8.77], [3.444, 5.372, 5.812], [4.472, 10.071, 8.446], [1.948, 3.514, 6.812], [9.852, 3.498, 13.325], [4.278, 10.391, 10.007], [2.856, 9.693, 6.042], [7.056, 9.488, 13.274], [8.218, 2.953, 11.42], [3.457, 5.822, 9.12], [6.532, 8.239, 10.753], [8.172, 5.625, 14.91], [8.104, 3.951, 9.013], [0.556, 2.949, 9.004], [3.469, 4.04, 6.762], [8.588, 1.19, 13.289], [7.447, 10.14, 6.789], [6.173, 1.34, 12.218], [5.436, 2.717, 11.784], [3.305, 0.13, 12.458], [1.635, 5.166, 11.549], [8.849, 6.072, 13.501], [3.98, 4.497, 8.267], [5.157, 0.792, 7.62], [2.22, 5.597, 10.099], [8.077, 10.374, 11.138], [3.395, 0.806, 11.004], [7.414, 4.981, 6.726], [8.035, 8.871, 10.588], [9.031, 7.866, 11.39], [6.094, 8.066, 14.14], [0.438, 7.714, 17.064], [7.535, 1.746, 18.656], [4.692, 2.286, 16.756], [10.294, 2.489, 16.842], [8.053, 5.522, 11.077], [0.807, 1.414, 14.344], [4.151, 8.172, 13.462], [9.324, 4.777, 15.77], [9.389, 2.833, 19.142], [2.333, 9.565, 22.758], [3.68, 10.087, 17.804], [2.331, 2.881, 21.233], [0.317, 3.206, 14.992], [5.83, 8.13, 21.239], [9.557, 9.241, 17.328], [4.081, 6.727, 20.753], [9.07, 0.4, 18.378], [9.332, 9.561, 22.763], [7.58, 9.249, 20.946], [2.33, 1.505, 22.705], [9.43, 7.946, 19.141], [6.17, 5.662, 18.062], [4.083, 0.216, 22.33], [2.36, 8.573, 16.893], [7.554, 6.974, 18.649], [2.331, 6.755, 22.708], [0.581, 9.248, 20.943], [0.584, 6.728, 20.752], [4.453, 5.145, 15.074], [0.581, 3.998, 20.94], [5.831, 2.882, 21.233], [7.582, 0.214, 22.331], [2.329, 4.314, 22.76], [7.579, 6.729, 20.752], [7.427, 6.957, 15.425], [4.08, 1.478, 20.749], [7.582, 5.465, 22.332], [0.584, 1.477, 20.747], [9.331, 2.881, 21.233], [5.744, 7.924, 19.174], [5.832, 4.31, 22.762], [5.755, 2.822, 19.114], [4.081, 5.465, 22.334], [7.582, 1.477, 20.748], [5.552, 9.21, 17.429], [0.582, 5.464, 22.331], [9.332, 6.752, 22.706], [0.487, 1.453, 18.505], [4.082, 3.999, 20.945], [2.32, 7.409, 18.892], [9.331, 8.131, 21.237], [0.966, 10.176, 17.711], [4.084, 9.251, 20.942], [9.331, 1.501, 22.702], [7.603, 8.604, 17.454], [2.332, 8.131, 21.236], [4.176, 1.466, 18.456], [0.582, 0.216, 22.329], [5.607, 9.347, 15.543], [4.227, 6.4, 18.639], [7.645, 3.264, 17.308], [5.831, 9.559, 22.767], [6.09, 0.391, 18.399], [9.332, 4.312, 22.76], [2.315, 2.19, 18.965], [5.546, 4.029, 16.94], [5.957, 6.242, 13.152], [0.427, 6.463, 18.627], [5.832, 1.499, 22.7], [7.582, 3.999, 20.943], [5.828, 6.75, 22.708], [9.766, 9.717, 15.412], [4.193, 7.639, 17.096], [2.572, 5.639, 12.802], [0.606, 4.68, 17.896], [2.314, 7.127, 15.361], [5.201, 3.588, 13.118], [9.395, 4.023, 17.566], [2.335, 9.821, 15.187], [2.867, 9.275, 13.477], [2.753, 5.678, 14.575], [3.875, 4.691, 17.837], [0.622, 10.215, 14.483]]}, "structure_after_r2SCAN": {"cell_angstrom": [10.5, 10.5, 28.0], "elements": "Si Si O O O Si O Si Si O O Si O O Si O O O O O O Si O O Si Si Si Si O O O Si O O O O Si O Si O O O O O Si O O O Si O O Si O Si O O Si O O O Si O Si O O O O O Si O Si O Hf O Hf O O O O O O O O O Hf Hf Hf Hf O O O O O O O Hf Hf Hf O O O O O Hf Hf O O O O Hf O Hf O O O Hf O Hf Hf O Hf O O Hf O O O O Hf Hf Hf O Hf O O O O O Hf O Hf O O O O O O O O O Ge O Ge Ge O Ge", "tags": "110100111011100001001011010000100110001000000011011111000101111100111011111111111121212121222112112221222221222212122122121212212121112121111222111111111111", "positions_angstrom": [[9.125, 6.471, 11.922], [5.736, 7.543, 9.546], [6.332, 1.3, 5.233], [1.715, 4.527, 15.112], [5.314, 8.679, 8.44], [4.929, 1.329, 6.087], [4.036, 2.372, 11.068], [7.59, 4.209, 10.488], [9.278, 2.454, 12.395], [9.841, 3.925, 6.96], [6.01, 3.925, 10.665], [5.435, 5.13, 13.848], [1.488, 3.66, 11.43], [1.359, 10.039, 5.48], [8.41, 9.022, 7.427], [3.289, 8.158, 5.66], [5.456, 6.79, 6.456], [0.138, 5.984, 11.664], [3.045, 9.826, 7.672], [9.927, 9.384, 6.998], [4.533, 6.605, 10.052], [8.284, 3.799, 7.422], [1.992, 1.198, 10.262], [0.945, 9.517, 13.088], [10.483, 0.13, 6.125], [7.323, 0.512, 12.502], [7.74, 1.018, 6.007], [6.879, 6.454, 7.151], [4.402, 2.863, 6.167], [0.426, 1.409, 6.995], [10.342, 1.768, 11.411], [3.821, 6.833, 6.439], [3.861, 0.31, 5.396], [6.712, 4.722, 14.841], [8.623, 5.835, 18.403], [8.003, 7.577, 6.822], [0.567, 2.962, 7.386], [3.082, 6.84, 7.917], [0.977, 2.435, 10.478], [7.867, 2.301, 6.994], [8.279, 9.181, 9.019], [9.19, 0.723, 5.254], [6.716, 6.516, 8.77], [3.444, 5.372, 5.812], [4.472, 10.071, 8.446], [1.948, 3.514, 6.812], [9.731, 3.654, 13.351], [4.248, 10.432, 10.004], [2.856, 9.693, 6.042], [6.869, 9.686, 13.26], [8.181, 3.063, 11.421], [3.455, 5.828, 9.118], [6.503, 8.271, 10.753], [7.989, 5.846, 14.864], [8.104, 3.951, 9.013], [0.556, 2.949, 9.004], [3.469, 4.04, 6.762], [8.555, 1.272, 13.264], [7.447, 10.14, 6.789], [6.134, 1.581, 12.274], [5.365, 2.912, 11.76], [3.31, 0.299, 12.48], [1.585, 5.274, 11.548], [8.744, 6.244, 13.486], [3.98, 4.497, 8.267], [5.157, 0.792, 7.62], [2.208, 5.655, 10.102], [7.92, 10.489, 11.096], [3.393, 0.898, 10.981], [7.414, 4.981, 6.726], [7.975, 8.966, 10.585], [8.993, 8.023, 11.434], [5.886, 8.284, 14.12], [0.155, 7.988, 17.08], [7.235, 2.031, 18.661], [4.396, 2.598, 16.774], [10.026, 2.756, 16.883], [8.076, 5.635, 11.031], [0.684, 1.684, 14.485], [3.904, 8.311, 13.518], [9.107, 5.015, 15.782], [9.079, 3.118, 19.169], [2.024, 9.828, 22.78], [3.402, 10.379, 17.788], [2.022, 3.144, 21.254], [0.135, 3.478, 15.06], [5.521, 8.393, 21.26], [9.281, 9.521, 17.32], [3.772, 6.99, 20.774], [8.765, 0.681, 18.374], [9.023, 9.825, 22.785], [7.272, 9.512, 20.967], [2.021, 1.768, 22.727], [9.129, 8.225, 19.16], [5.874, 5.957, 18.047], [3.774, 0.479, 22.352], [2.08, 8.838, 16.907], [7.26, 7.254, 18.66], [2.022, 7.019, 22.73], [0.272, 9.512, 20.964], [0.275, 6.991, 20.773], [4.297, 5.382, 15.053], [0.272, 4.262, 20.962], [5.522, 3.145, 21.255], [7.273, 0.478, 22.353], [2.02, 4.577, 22.781], [7.27, 6.992, 20.774], [7.234, 7.181, 15.366], [3.771, 1.741, 20.771], [7.273, 5.728, 22.353], [0.275, 1.74, 20.769], [9.022, 3.144, 21.254], [5.453, 8.215, 19.19], [5.524, 4.573, 22.784], [5.46, 3.086, 19.156], [3.772, 5.728, 22.355], [7.274, 1.74, 20.77], [5.278, 9.49, 17.409], [0.273, 5.728, 22.352], [9.023, 7.015, 22.727], [0.192, 1.721, 18.533], [3.773, 4.262, 20.966], [2.03, 7.689, 18.921], [9.022, 8.394, 21.258], [0.676, 10.448, 17.752], [3.775, 9.515, 20.963], [9.022, 1.764, 22.723], [7.322, 8.857, 17.445], [2.023, 8.395, 21.257], [3.886, 1.748, 18.455], [0.273, 0.479, 22.35], [5.366, 9.564, 15.521], [3.94, 6.69, 18.651], [7.354, 3.555, 17.322], [5.522, 9.822, 22.789], [5.804, 0.681, 18.362], [9.023, 4.575, 22.782], [2.021, 2.459, 18.984], [5.242, 4.345, 16.895], [5.784, 6.468, 13.104], [0.13, 6.75, 18.645], [5.523, 1.762, 22.722], [7.273, 4.262, 20.964], [5.52, 7.014, 22.73], [9.585, 9.981, 15.417], [3.911, 7.926, 17.114], [2.493, 5.778, 12.814], [0.309, 4.954, 17.955], [2.057, 7.342, 15.388], [5.003, 3.817, 13.055], [9.109, 4.292, 17.579], [2.135, 10.042, 15.197], [2.7, 9.513, 13.49], [2.573, 5.926, 14.582], [3.583, 5.008, 17.799], [0.436, 10.492, 14.484]]}, "run_times": ["melt and quench of 2 cells with the learned potential PET-MAD, 64 runs (156 atoms): 2,518 to 5,607 s each on 4 vCPUs (AMD EPYC, Intel Xeon).", "r²SCAN relaxation, 128 runs (156 atoms): 89 to 1,239 s each on 16 vCPUs (AMD EPYC, Intel Xeon).", "HSE06 single point, 3 runs (156 atoms): 444 to 1,556 s each on 16 vCPUs (AMD EPYC, Intel Xeon)."]}